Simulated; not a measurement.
{"formula": "Mg2AsN3", "space_group": "Cmc2_1", "property": "surface energy and band edges", "of": {"face": "(1 0 0)", "termination": "Mg, with N at 0.17 Å beneath it as cut"}, "method": {"name": "r²SCAN on a slab, with HSE06 for the band edges that are marked so", "program": "dft", "known_error": "In our tests on ten faces, ionisation energies were on average 0.4 eV off in HSE06 and 0.8 in r²SCAN, and up to 1.1 and 1.7 too low (MgO), and seven faces' affinities 0.3 and 0.4 eV off on average, and up to 0.9 and 1.2; the surface energy is untested."}, "notes": ["The band edges are the crystal's own, and leave out the face's states in the gap.", "The cut breaks 13.8 Mg–N (2.07 Å) bonds per nm², for the two new faces together.", "The slab is bare and stoichiometric. A learned potential (PET-OMat) chose its cut and starting positions, from which r²SCAN relaxed it, with its middle held. A reconstruction may have been missed.", "The remaining notes are on the crystal's structure and ground state.", "The gap in r²SCAN is typically 20 to 30% too narrow, by our tests."], "structure": {"cell": {"a": 9.93, "b": 5.745, "c": 5.036}, "sites": [["Mg", "8b", 0.1661, 0.163, 0], ["As", "4a", 0, 0.3334, 0.5005], ["N", "4a", 0, 0.3675, 0.8674], ["N", "8b", 0.1494, 0.1884, 0.4138]], "relaxed_in": "r²SCAN", "starting_structure": "a calculated one, made by putting other elements into a structure from the Materials Project or the Crystallography Open Database and relaxing it with the learned potential PET-OMat", "slab": {"atoms": 60, "thickness_A": 24.8, "surface_cell": {"a": 5.04, "b": 5.74, "gamma": 90.0}}}, "values": {"surface_energy_J_per_m2": 1.49, "ionisation_energy_eV": 4.56, "electron_affinity_eV": 1.3, "ionisation_energy_hse06_eV": 5.12, "electron_affinity_hse06_eV": 1.02, "gap_at_face_eV": 2.89, "empty_surface_states_below_conduction_bottom_eV": 0.37, "tensile_surface_stress_averaged_over_directions_N_per_m": 1.2, "outer_atoms_move_out_from_slab_middle_A": {"Mg": -0.13}}, "ground_state": {"method": "r²SCAN", "program": "dft", "energy_above_hull_meV_per_atom": 0, "magnetic_order": "none"}, "run_times": {"this_property": ["The learned potential PET-OMat, first guess at the structure, which DFT may not use (12 atoms): 9 s on 4 vCPUs (AMD EPYC).", "The learned potential PET-OMat, screening and relaxations of candidate slabs, 4 runs (at most 128 atoms): from 81 s (1 face) to 13 min (13 faces) on 16 vCPUs (AMD EPYC), summing to 18 min.", "r²SCAN relaxation in a fixed cell, 6 runs (cell with vacuum): from 14 s (36 atoms, 12 k-points, 4 steps) to 51 s (48 atoms, 8 k-points, 5 steps) on 16 vCPUs (AMD EPYC), summing to 3.0 min.", "r²SCAN single point, 9 runs: from 9 s (12 atoms, 80 k-points) to 46 s (36 atoms, 16 k-points, cell with vacuum) on 4 vCPUs (AMD EPYC), summing to 3.7 min.", "r²SCAN single point, 7 runs: from 15 s (12 atoms, 1,300 k-points) to 89 s (48 atoms, 100 k-points, cell with vacuum) on 16 vCPUs (AMD EPYC), summing to 4.2 min.", "r²SCAN single point with band energies, 3 runs (cell with vacuum): from 61 s (60 atoms, 16 k-points, bands at 28 k-points) to 1.8 min (72 atoms, 12 k-points, bands at 18 k-points) on 16 vCPUs (AMD EPYC), summing to 4.0 min.", "r²SCAN single point with band energies, 2 runs (12 atoms, bands at 1 k-point): 7 s (36 k-points) and 9 s (60 k-points) on 4 vCPUs (AMD EPYC).", "HSE06 single point with band energies (12 atoms, 36 k-points, bands at 3 k-points): 11 s on 16 vCPUs (AMD EPYC).", "HSE06 single point, 3 runs (cell with vacuum): from 2.1 min (36 atoms, 9 k-points) to 12 min (48 atoms, 6 k-points) on 16 vCPUs (AMD EPYC), summing to 18 min.", "Together these used 13 vCPU-hours.", "These runs were for 4 cuts of its faces together."]}}